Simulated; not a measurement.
{"material": "amorphous Ca₀.₉Sc₀.₁O₁.₀₅ on 4H-SiC", "family": "amorphous insulators on GaN and silicon carbide", "design": {"channel": "4H-SiC", "host": "Ca", "guest": "Sc", "share": 0.1, "nitrogen": 0}, "what": "one periodic stack of amorphous Ca₀.₉Sc₀.₁O₁.₀₅ and 4H-SiC(0001), with two interfaces", "formula": "Ca50Sc6C120H24O71Si120", "method": "Quenched from the melt with the learned potential PET-MAD, and partly relaxed in r²SCAN with the channel's inner planes held. The barriers use this stack's line-up, HSE06 edges for the channel, and dielectric-dependent PBE0 edges for the vibrating glass. The channel is two mirrored halves, whose backs are capped with hydrogen and face each other across a gap.", "check_against_measurements": {"summary": "Barriers for holes were compared with 18 photoemission values from three groups, mostly of simple oxides on GaN. A change of insulator within one group's values was 0.63 eV off, against 1.03 eV for predicting no change, but among the metal oxides alone it was hardly better than predicting no change. Barriers for electrons failed the same check (1.6 eV off, no better than no change), and oxynitrides, the interface's own dipole and the other properties are unchecked.", "properties": {"barrier for holes": {"bar": "missed, with an error in a change of 0.63 eV, where 0.5 was allowed and predicting no change gives 1.03", "least_change_taken_as_resolved": "0.65 eV"}}, "failed": {"barrier for electrons": "an error in a change of 1.63 eV, against a bar of 0.50 and 1.60 for predicting no change"}}, "known_limit": "Against 12 measured cases on GaN and SiC, ten of this method's conduction edges were within about 0.8 eV, as often high as low. MgO's was about 3 eV too low, and that of an oxide of Al and Ti 1.5 eV too high. So a change in the barrier for electrons between insulators was no better than predicting none.", "caveats": ["By our own rule, a cell is partly crystallised if its cations' strongest Bragg peak is over half a perfect crystal's. Glassy ones have 0.15 to 0.4 of it, and some lie between.", "The hybrid's gaps of these glasses can miss those of real films by about 2 eV either way. Silica's is 9.9 eV against a measured 8.9 (Afanas'ev and Stesmans, 2000), and MgO's barriers on GaN are 2.3 eV for holes and 0.1 for electrons, against a measured 1.2 and 2.8 (Supardan and colleagues, 2019)."], "quench_ps": 13.8, "partly_crystallised": false, "strongest_bragg_peak_of_the_cations": 0.421, "barriers_ev": {"electrons": -0.602, "holes": 2.435}, "r2scan_gap_at_one_k_point_ev": 0.55, "largest_force_left_ev_angstrom": 0.08, "structure_from_learned_potential": {"lattice_angstrom": [[9.228, 5.328, 0.0], [-9.228, 5.328, 0.0], [0.0, 0.0, 53.48]], "sites_fractional": [["Si", 0.0028, 0.5064, 0.5134], ["Si", 0.1645, 0.8368, 0.5134], ["Si", 0.9969, 0.9989, 0.5135], ["Si", 0.1681, 0.3347, 0.5056], ["Si", 0.3305, 0.6665, 0.5129], ["Si", 0.3347, 0.1685, 0.5126], ["Si", 0.4997, 0.5012, 0.5128], ["Si", 0.6667, 0.836, 0.5133], ["Si", 0.4929, 0.9967, 0.5136], ["Si", 0.6674, 0.3344, 0.5147], ["Si", 0.8347, 0.6701, 0.5125], ["Si", 0.8361, 0.1694, 0.5131], ["C", 0.1665, 0.67, 0.5008], ["C", 0.3311, 0.0013, 0.5005], ["C", 0.1648, 0.1652, 0.5006], ["C", 0.3345, 0.5021, 0.4998], ["C", 0.4988, 0.8323, 0.5011], ["C", 0.5019, 0.3354, 0.5011], ["C", 0.6663, 0.6688, 0.5011], ["C", 0.8331, 0.0018, 0.501], ["C", 0.6662, 0.1668, 0.502], ["C", 0.8336, 0.501, 0.5016], ["C", 0.999, 0.8357, 0.5004], ["C", 0.0011, 0.3376, 0.5006], ["Si", 0.1665, 0.6679, 0.4657], ["Si", 0.3332, 1.0, 0.4656], ["Si", 0.1661, 0.1652, 0.4648], ["Si", 0.3343, 0.5012, 0.4645], ["Si", 0.4999, 0.8335, 0.4658], ["Si", 0.5012, 0.3336, 0.4658], ["Si", 0.6669, 0.6672, 0.4657], ["Si", 0.8326, 0.9996, 0.4657], ["Si", 0.6659, 0.1664, 0.4662], ["Si", 0.8332, 0.5002, 0.466], ["Si", 0.9997, 0.8336, 0.4655], ["Si", 0.9994, 0.3342, 0.4648], ["C", 0.1667, 0.5, 0.4537], ["C", 0.3333, 0.8333, 0.4537], ["C", 0.1667, 1.0, 0.4537], ["C", 0.3333, 0.3333, 0.4537], ["C", 0.5, 0.6667, 0.4537], ["C", 0.5, 0.1667, 0.4537], ["C", 0.6667, 0.5, 0.4537], ["C", 0.8333, 0.8333, 0.4537], ["C", 0.6667, 1.0, 0.4537], ["C", 0.8333, 0.3333, 0.4537], ["C", 0.0, 0.6667, 0.4537], ["C", 0.0, 0.1667, 0.4537], ["Si", 0.1667, 0.5, 0.4183], ["Si", 0.3333, 0.8333, 0.4183], ["Si", 0.1667, 1.0, 0.4183], ["Si", 0.3333, 0.3333, 0.4183], ["Si", 0.5, 0.6667, 0.4183], ["Si", 0.5, 0.1667, 0.4183], ["Si", 0.6667, 0.5, 0.4183], ["Si", 0.8333, 0.8333, 0.4183], ["Si", 0.6667, 1.0, 0.4183], ["Si", 0.8333, 0.3333, 0.4183], ["Si", 0.0, 0.6667, 0.4183], ["Si", 0.0, 0.1667, 0.4183], ["C", 0.1667, 0.6667, 0.4065], ["C", 0.3333, 0.0, 0.4065], ["C", 0.1667, 0.1667, 0.4065], ["C", 0.3333, 0.5, 0.4065], ["C", 0.5, 0.8333, 0.4065], ["C", 0.5, 0.3333, 0.4065], ["C", 0.6667, 0.6667, 0.4065], ["C", 0.8333, 0.0, 0.4065], ["C", 0.6667, 0.1667, 0.4065], ["C", 0.8333, 0.5, 0.4065], ["C", 0.0, 0.8333, 0.4065], ["C", 0.0, 0.3333, 0.4065], ["Si", 0.1667, 0.6667, 0.3712], ["Si", 0.3333, 0.0, 0.3712], ["Si", 0.1667, 0.1667, 0.3712], ["Si", 0.3333, 0.5, 0.3712], ["Si", 0.5, 0.8333, 0.3712], ["Si", 0.5, 0.3333, 0.3712], ["Si", 0.6667, 0.6667, 0.3712], ["Si", 0.8333, 0.0, 0.3712], ["Si", 0.6667, 0.1667, 0.3712], ["Si", 0.8333, 0.5, 0.3712], ["Si", 0.0, 0.8333, 0.3712], ["Si", 0.0, 0.3333, 0.3712], ["C", 1.0, 0.5, 0.3595], ["C", 0.1667, 0.8333, 0.3595], ["C", 0.0, 0.0, 0.3595], ["C", 0.1667, 0.3333, 0.3595], ["C", 0.3333, 0.6667, 0.3595], ["C", 0.3333, 0.1667, 0.3595], ["C", 0.5, 0.5, 0.3595], ["C", 0.6667, 0.8333, 0.3595], ["C", 0.5, 1.0, 0.3595], ["C", 0.6667, 0.3333, 0.3595], ["C", 0.8333, 0.6667, 0.3595], ["C", 0.8333, 0.1667, 0.3595], ["Si", 1.0, 0.5, 0.3241], ["Si", 0.1667, 0.8333, 0.3241], ["Si", 0.0, 0.0, 0.3241], ["Si", 0.1667, 0.3333, 0.3241], ["Si", 0.3333, 0.6667, 0.3241], ["Si", 0.3333, 0.1667, 0.3241], ["Si", 0.5, 0.5, 0.3241], ["Si", 0.6667, 0.8333, 0.3241], ["Si", 0.5, 1.0, 0.3241], ["Si", 0.6667, 0.3333, 0.3241], ["Si", 0.8333, 0.6667, 0.3241], ["Si", 0.8333, 0.1667, 0.3241], ["C", 0.1667, 0.6667, 0.3123], ["C", 0.3333, 0.0, 0.3123], ["C", 0.1667, 0.1667, 0.3123], ["C", 0.3333, 0.5, 0.3123], ["C", 0.5, 0.8333, 0.3123], ["C", 0.5, 0.3333, 0.3123], ["C", 0.6667, 0.6667, 0.3123], ["C", 0.8333, 0.0, 0.3123], ["C", 0.6667, 0.1667, 0.3123], ["C", 0.8333, 0.5, 0.3123], ["C", 0.0, 0.8333, 0.3123], ["C", 0.0, 0.3333, 0.3123], ["H", 0.1667, 0.6667, 0.2923], ["H", 0.3333, 0.0, 0.2923], ["H", 0.1667, 0.1667, 0.2923], ["H", 0.3333, 0.5, 0.2923], ["H", 0.5, 0.8333, 0.2923], ["H", 0.5, 0.3333, 0.2923], ["H", 0.6667, 0.6667, 0.2923], ["H", 0.8333, 0.0, 0.2923], ["H", 0.6667, 0.1667, 0.2923], ["H", 0.8333, 0.5, 0.2923], ["H", 0.0, 0.8333, 0.2923], ["H", 0.0, 0.3333, 0.2923], ["Si", 0.0026, 0.502, 0.9997], ["Si", 0.1648, 0.8333, 0.0002], ["Si", 0.9962, 0.0018, 0.9984], ["Si", 0.171, 0.3323, 0.998], ["Si", 0.3327, 0.6643, 0.998], ["Si", 0.3329, 0.1641, 0.9979], ["Si", 0.5034, 0.5006, 0.9979], ["Si", 0.6646, 0.835, 0.9983], ["Si", 0.4995, 0.0009, 0.9975], ["Si", 0.6695, 0.3347, 0.0049], ["Si", 0.8328, 0.6729, 0.0007], ["Si", 0.8368, 0.1729, 0.9986], ["C", 0.1671, 0.6672, 0.0117], ["C", 0.3338, 0.0003, 0.0111], ["C", 0.1675, 0.165, 0.0109], ["C", 0.3366, 0.4998, 0.0106], ["C", 0.4984, 0.8344, 0.0107], ["C", 0.4991, 0.3323, 0.0114], ["C", 0.6649, 0.6681, 0.0116], ["C", 0.8318, 0.0029, 0.011], ["C", 0.6672, 0.1657, 0.0116], ["C", 0.8362, 0.5044, 0.0121], ["C", 0.9999, 0.8367, 0.012], ["C", 0.0036, 0.3362, 0.0112], ["Si", 0.1673, 0.6667, 0.0468], ["Si", 0.3334, 1.0, 0.0464], ["Si", 0.1667, 0.166, 0.0462], ["Si", 0.3342, 0.5003, 0.0461], ["Si", 0.4995, 0.8335, 0.0461], ["Si", 0.4989, 0.333, 0.0471], ["Si", 0.6657, 0.6673, 0.0467], ["Si", 0.8332, 0.0006, 0.0463], ["Si", 0.6665, 0.1654, 0.0471], ["Si", 0.8342, 0.501, 0.0476], ["Si", 0.0001, 0.8347, 0.047], ["Si", 0.0013, 0.3338, 0.0465], ["C", 0.1667, 0.5, 0.0587], ["C", 0.3333, 0.8333, 0.0587], ["C", 0.1667, 1.0, 0.0587], ["C", 0.3333, 0.3333, 0.0587], ["C", 0.5, 0.6667, 0.0587], ["C", 0.5, 0.1667, 0.0587], ["C", 0.6667, 0.5, 0.0587], ["C", 0.8333, 0.8333, 0.0587], ["C", 0.6667, 1.0, 0.0587], ["C", 0.8333, 0.3333, 0.0587], ["C", 0.0, 0.6667, 0.0587], ["C", 0.0, 0.1667, 0.0587], ["Si", 0.1667, 0.5, 0.0942], ["Si", 0.3333, 0.8333, 0.0942], ["Si", 0.1667, 1.0, 0.0942], ["Si", 0.3333, 0.3333, 0.0942], ["Si", 0.5, 0.6667, 0.0942], ["Si", 0.5, 0.1667, 0.0942], ["Si", 0.6667, 0.5, 0.0942], ["Si", 0.8333, 0.8333, 0.0942], ["Si", 0.6667, 1.0, 0.0942], ["Si", 0.8333, 0.3333, 0.0942], ["Si", 0.0, 0.6667, 0.0942], ["Si", 0.0, 0.1667, 0.0942], ["C", 0.1667, 0.6667, 0.106], ["C", 0.3333, 0.0, 0.106], ["C", 0.1667, 0.1667, 0.106], ["C", 0.3333, 0.5, 0.106], ["C", 0.5, 0.8333, 0.106], ["C", 0.5, 0.3333, 0.106], ["C", 0.6667, 0.6667, 0.106], ["C", 0.8333, 0.0, 0.106], ["C", 0.6667, 0.1667, 0.106], ["C", 0.8333, 0.5, 0.106], ["C", 0.0, 0.8333, 0.106], ["C", 0.0, 0.3333, 0.106], ["Si", 0.1667, 0.6667, 0.1412], ["Si", 0.3333, 0.0, 0.1412], ["Si", 0.1667, 0.1667, 0.1412], ["Si", 0.3333, 0.5, 0.1412], ["Si", 0.5, 0.8333, 0.1412], ["Si", 0.5, 0.3333, 0.1412], ["Si", 0.6667, 0.6667, 0.1412], ["Si", 0.8333, 0.0, 0.1412], ["Si", 0.6667, 0.1667, 0.1412], ["Si", 0.8333, 0.5, 0.1412], ["Si", 0.0, 0.8333, 0.1412], ["Si", 0.0, 0.3333, 0.1412], ["C", 1.0, 0.5, 0.1529], ["C", 0.1667, 0.8333, 0.1529], ["C", 0.0, 0.0, 0.1529], ["C", 0.1667, 0.3333, 0.1529], ["C", 0.3333, 0.6667, 0.1529], ["C", 0.3333, 0.1667, 0.1529], ["C", 0.5, 0.5, 0.1529], ["C", 0.6667, 0.8333, 0.1529], ["C", 0.5, 1.0, 0.1529], ["C", 0.6667, 0.3333, 0.1529], ["C", 0.8333, 0.6667, 0.1529], ["C", 0.8333, 0.1667, 0.1529], ["Si", 1.0, 0.5, 0.1883], ["Si", 0.1667, 0.8333, 0.1883], ["Si", 0.0, 0.0, 0.1883], ["Si", 0.1667, 0.3333, 0.1883], ["Si", 0.3333, 0.6667, 0.1883], ["Si", 0.3333, 0.1667, 0.1883], ["Si", 0.5, 0.5, 0.1883], ["Si", 0.6667, 0.8333, 0.1883], ["Si", 0.5, 1.0, 0.1883], ["Si", 0.6667, 0.3333, 0.1883], ["Si", 0.8333, 0.6667, 0.1883], ["Si", 0.8333, 0.1667, 0.1883], ["C", 0.1667, 0.6667, 0.2001], ["C", 0.3333, 0.0, 0.2001], ["C", 0.1667, 0.1667, 0.2001], ["C", 0.3333, 0.5, 0.2001], ["C", 0.5, 0.8333, 0.2001], ["C", 0.5, 0.3333, 0.2001], ["C", 0.6667, 0.6667, 0.2001], ["C", 0.8333, 0.0, 0.2001], ["C", 0.6667, 0.1667, 0.2001], ["C", 0.8333, 0.5, 0.2001], ["C", 0.0, 0.8333, 0.2001], ["C", 0.0, 0.3333, 0.2001], ["H", 0.1667, 0.6667, 0.2201], ["H", 0.3333, 0.0, 0.2201], ["H", 0.1667, 0.1667, 0.2201], ["H", 0.3333, 0.5, 0.2201], ["H", 0.5, 0.8333, 0.2201], ["H", 0.5, 0.3333, 0.2201], ["H", 0.6667, 0.6667, 0.2201], ["H", 0.8333, 0.0, 0.2201], ["H", 0.6667, 0.1667, 0.2201], ["H", 0.8333, 0.5, 0.2201], ["H", 0.0, 0.8333, 0.2201], ["H", 0.0, 0.3333, 0.2201], ["Ca", 0.1501, 1.0, 0.9453], ["Ca", 0.6006, 0.4562, 0.7792], ["O", 0.2038, 0.0421, 0.6548], ["O", 0.5393, 0.052, 0.6492], ["O", 0.1019, 0.7721, 0.9215], ["O", 0.3016, 0.5909, 0.5999], ["O", 0.9265, 0.7421, 0.8527], ["O", 0.993, 0.2882, 0.6016], ["Sc", 0.9619, 0.6439, 0.9481], ["O", 0.4572, 0.1812, 0.6991], ["Ca", 0.043, 0.9989, 0.8292], ["Ca", 0.3291, 0.823, 0.9457], ["O", 0.9289, 0.0813, 0.8557], ["Ca", 0.4069, 0.6709, 0.8313], ["O", 0.0992, 0.4844, 0.6987], ["O", 0.7715, 0.5036, 0.6966], ["Ca", 0.8585, 0.7137, 0.7258], ["O", 0.3225, 0.6589, 0.9681], ["O", 0.6687, 0.341, 0.5454], ["O", 0.4858, 0.503, 0.5427], ["Ca", 0.6552, 0.2783, 0.6725], ["Ca", 0.0761, 0.7974, 0.6217], ["O", 0.7837, 0.5279, 0.9266], ["O", 0.6869, 0.3233, 0.7519], ["Sc", 0.0982, 0.4949, 0.6201], ["O", 0.9742, 0.9185, 0.5963], ["O", 0.4866, 0.8706, 0.8077], ["Ca", 0.2254, 0.4069, 0.7307], ["O", 0.4267, 0.4906, 0.6995], ["O", 0.664, 0.8319, 0.9681], ["O", 0.2033, 0.3719, 0.6479], ["Ca", 0.5417, 0.7164, 0.7249], ["O", 0.3168, 0.2487, 0.5989], ["O", 0.7007, 0.0762, 0.8718], ["O", 0.3363, 0.9266, 0.7586], ["O", 0.9936, 0.5072, 0.9691], ["Sc", 0.837, 0.826, 0.5664], ["Ca", 0.8577, 0.0424, 0.7251], ["O", 0.9941, 0.6315, 0.7465], ["O", 0.9378, 0.2086, 0.9114], ["Ca", 0.7494, 0.8148, 0.6217], ["Ca", 0.4829, 0.3401, 0.5669], ["O", 0.4774, 0.9816, 0.5434], ["O", 0.8193, 0.8875, 0.803], ["O", 0.6707, 0.6358, 0.7505], ["O", 0.6763, 0.844, 0.5444], ["Ca", 0.9385, 0.7758, 0.7792], ["O", 0.3449, 0.1652, 0.9673], ["O", 0.5372, 0.7066, 0.6478], ["Ca", 0.0918, 0.1608, 0.6199], ["O", 0.8917, 0.3757, 0.6466], ["Sc", 0.901, 0.2431, 0.8771], ["O", 0.9535, 0.4527, 0.8673], ["Ca", 0.6508, 0.5987, 0.6717], ["O", 0.7827, 0.1681, 0.6975], ["Ca", 0.3354, 0.2778, 0.6753], ["Ca", 0.225, 0.7313, 0.5712], ["O", 0.3219, 0.6479, 0.5428], ["Ca", 0.0638, 0.3489, 0.5628], ["Ca", 0.6466, 0.939, 0.6756], ["Ca", 0.9365, 0.0927, 0.777], ["O", 0.5224, 0.4885, 0.968], ["O", 0.1378, 0.1813, 0.7974], ["Ca", 0.5946, 0.7756, 0.7793], ["O", 0.1896, 0.618, 0.8073], ["O", 0.4194, 0.8205, 0.6989], ["O", 0.8598, 0.1848, 0.5431], ["Ca", 0.8503, 0.5229, 0.5692], ["Ca", 0.7764, 0.1524, 0.6244], ["O", 0.5175, 0.3671, 0.6489], ["Ca", 0.411, 0.4746, 0.6237], ["Ca", 0.5774, 0.3277, 0.9529], ["O", 0.3418, 0.6123, 0.7514], ["O", 0.6241, 0.7875, 0.8522], ["Ca", 0.3939, 0.1326, 0.6258], ["O", 0.3658, 0.3255, 0.7558], ["O", 0.1579, 0.839, 0.5434], ["Ca", 0.5577, 0.0752, 0.7397], ["Ca", 0.0292, 0.3529, 0.9451], ["O", 0.8398, 0.6794, 0.543], ["O", 0.7703, 0.837, 0.6978], ["Ca", 0.3524, 0.9689, 0.6791], ["Ca", 0.9877, 0.2833, 0.6718], ["Ca", 0.2319, 0.7219, 0.7339], ["O", 0.0085, 0.5041, 0.5438], ["O", 0.667, 0.9447, 0.7481], ["Ca", 0.8826, 0.3891, 0.7222], ["O", 0.3271, 0.1747, 0.5424], ["O", 0.9857, 0.9989, 0.968], ["Ca", 0.6975, 0.9975, 0.8314], ["O", 0.837, 0.1891, 0.9686], ["O", 0.9943, 0.9618, 0.7487], ["Ca", 0.2296, 0.0837, 0.7683], ["O", 0.1545, 0.829, 0.9696], ["Sc", 0.2921, 0.8267, 0.7931], ["O", 0.6809, 0.657, 0.5882], ["O", 0.8801, 0.0513, 0.648], ["Ca", 0.2755, 0.4233, 0.7862], ["O", 0.0275, 0.5969, 0.5976], ["O", 0.5, 0.0099, 0.9672], ["O", 0.9959, 0.996, 0.5438], ["Ca", 0.927, 0.6301, 0.89], ["Ca", 0.6716, 0.6711, 0.9418], ["Ca", 0.5435, 0.3836, 0.7255], ["Ca", 0.9124, 0.4506, 0.7746], ["Ca", 0.665, 0.0377, 0.5649], ["O", 0.8227, 0.5576, 0.8008], ["Ca", 0.4238, 0.824, 0.6232], ["Sc", 0.7597, 0.9241, 0.8788], ["O", 0.4976, 0.5657, 0.8053], ["Ca", 0.1882, 0.0169, 0.571], ["Ca", 0.9955, 0.601, 0.8326], ["Ca", 0.9665, 0.932, 0.67], ["Ca", 0.8087, 0.0166, 0.9421], ["Ca", 0.4927, 0.667, 0.5698], ["O", 0.7511, 0.8448, 0.9119], ["O", 0.1504, 0.8921, 0.8014], ["O", 0.883, 0.728, 0.6506], ["O", 0.1847, 0.677, 0.6461], ["Ca", 0.7281, 0.6816, 0.8297], ["O", 0.8358, 0.6788, 0.9704], ["O", 0.1727, 0.3248, 0.9683], ["O", 0.991, 0.2942, 0.751], ["Ca", 0.312, 0.6012, 0.6747], ["O", 0.6439, 0.9354, 0.6015], ["O", 0.2935, 0.9242, 0.601], ["Ca", 0.9668, 0.5794, 0.6687]]}, "structure_after_r2scan": {"lattice_angstrom": [[9.228, 5.328, 0.0], [-9.228, 5.328, 0.0], [0.0, 0.0, 53.48]], "sites_fractional": [["Si", 0.0041, 0.5044, 0.5136], ["Si", 0.1655, 0.8342, 0.5135], ["Si", 0.9973, 0.9972, 0.5136], ["Si", 0.169, 0.3337, 0.5044], ["Si", 0.3325, 0.6665, 0.5131], ["Si", 0.3343, 0.1666, 0.5126], ["Si", 0.4995, 0.4983, 0.5127], ["Si", 0.667, 0.8334, 0.5132], ["Si", 0.4947, 0.9974, 0.5138], ["Si", 0.6676, 0.3326, 0.5145], ["Si", 0.8356, 0.6685, 0.5123], ["Si", 0.8347, 0.1664, 0.5131], ["C", 0.1677, 0.6681, 0.5011], ["C", 0.3316, 1.0, 0.5008], ["C", 0.1649, 0.1641, 0.5008], ["C", 0.3351, 0.5014, 0.5], ["C", 0.5001, 0.8324, 0.5014], ["C", 0.5016, 0.3332, 0.5012], ["C", 0.6664, 0.6664, 0.5012], ["C", 0.8334, 0.9999, 0.5012], ["C", 0.6668, 0.1662, 0.5019], ["C", 0.8347, 0.4996, 0.5018], ["C", 0.0004, 0.8346, 0.5006], ["C", 0.001, 0.3351, 0.501], ["Si", 0.1667, 0.6677, 0.4658], ["Si", 0.3334, 0.9998, 0.4657], ["Si", 0.166, 0.1649, 0.4646], ["Si", 0.3345, 0.5012, 0.4644], ["Si", 0.5, 0.8335, 0.4659], ["Si", 0.5013, 0.3331, 0.4658], ["Si", 0.6668, 0.6667, 0.4657], ["Si", 0.8325, 0.999, 0.4658], ["Si", 0.6659, 0.166, 0.4662], ["Si", 0.8336, 0.5001, 0.466], ["Si", 0.9999, 0.8335, 0.4656], ["Si", 0.9994, 0.3338, 0.4647], ["C", 0.1667, 0.5, 0.4537], ["C", 0.3333, 0.8333, 0.4537], ["C", 0.1667, 1.0, 0.4537], ["C", 0.3333, 0.3333, 0.4537], ["C", 0.5, 0.6667, 0.4537], ["C", 0.5, 0.1667, 0.4537], ["C", 0.6667, 0.5, 0.4537], ["C", 0.8333, 0.8333, 0.4537], ["C", 0.6667, 1.0, 0.4537], ["C", 0.8333, 0.3333, 0.4537], ["C", 0.0, 0.6667, 0.4537], ["C", 0.0, 0.1667, 0.4537], ["Si", 0.1667, 0.5, 0.4183], ["Si", 0.3333, 0.8333, 0.4183], ["Si", 0.1667, 1.0, 0.4183], ["Si", 0.3333, 0.3333, 0.4183], ["Si", 0.5, 0.6667, 0.4183], ["Si", 0.5, 0.1667, 0.4183], ["Si", 0.6667, 0.5, 0.4183], ["Si", 0.8333, 0.8333, 0.4183], ["Si", 0.6667, 1.0, 0.4183], ["Si", 0.8333, 0.3333, 0.4183], ["Si", 0.0, 0.6667, 0.4183], ["Si", 0.0, 0.1667, 0.4183], ["C", 0.1667, 0.6667, 0.4065], ["C", 0.3333, 0.0, 0.4065], ["C", 0.1667, 0.1667, 0.4065], ["C", 0.3333, 0.5, 0.4065], ["C", 0.5, 0.8333, 0.4065], ["C", 0.5, 0.3333, 0.4065], ["C", 0.6667, 0.6667, 0.4065], ["C", 0.8333, 0.0, 0.4065], ["C", 0.6667, 0.1667, 0.4065], ["C", 0.8333, 0.5, 0.4065], ["C", 0.0, 0.8333, 0.4065], ["C", 0.0, 0.3333, 0.4065], ["Si", 0.1667, 0.6667, 0.3712], ["Si", 0.3333, 0.0, 0.3712], ["Si", 0.1667, 0.1667, 0.3712], ["Si", 0.3333, 0.5, 0.3712], ["Si", 0.5, 0.8333, 0.3712], ["Si", 0.5, 0.3333, 0.3712], ["Si", 0.6667, 0.6667, 0.3712], ["Si", 0.8333, 0.0, 0.3712], ["Si", 0.6667, 0.1667, 0.3712], ["Si", 0.8333, 0.5, 0.3712], ["Si", 0.0, 0.8333, 0.3712], ["Si", 0.0, 0.3333, 0.3712], ["C", 1.0, 0.5, 0.3595], ["C", 0.1667, 0.8333, 0.3595], ["C", 0.0, 0.0, 0.3595], ["C", 0.1667, 0.3333, 0.3595], ["C", 0.3333, 0.6667, 0.3595], ["C", 0.3333, 0.1667, 0.3595], ["C", 0.5, 0.5, 0.3595], ["C", 0.6667, 0.8333, 0.3595], ["C", 0.5, 1.0, 0.3595], ["C", 0.6667, 0.3333, 0.3595], ["C", 0.8333, 0.6667, 0.3595], ["C", 0.8333, 0.1667, 0.3595], ["Si", 1.0, 0.5, 0.3241], ["Si", 0.1667, 0.8333, 0.3241], ["Si", 0.0, 0.0, 0.3241], ["Si", 0.1667, 0.3333, 0.3241], ["Si", 0.3333, 0.6667, 0.3241], ["Si", 0.3333, 0.1667, 0.3241], ["Si", 0.5, 0.5, 0.3241], ["Si", 0.6667, 0.8333, 0.3241], ["Si", 0.5, 1.0, 0.3241], ["Si", 0.6667, 0.3333, 0.3241], ["Si", 0.8333, 0.6667, 0.3241], ["Si", 0.8333, 0.1667, 0.3241], ["C", 0.1667, 0.6667, 0.3123], ["C", 0.3333, 0.0, 0.3123], ["C", 0.1667, 0.1667, 0.3123], ["C", 0.3333, 0.5, 0.3123], ["C", 0.5, 0.8333, 0.3123], ["C", 0.5, 0.3333, 0.3123], ["C", 0.6667, 0.6667, 0.3123], ["C", 0.8333, 0.0, 0.3123], ["C", 0.6667, 0.1667, 0.3123], ["C", 0.8333, 0.5, 0.3123], ["C", 0.0, 0.8333, 0.3123], ["C", 0.0, 0.3333, 0.3123], ["H", 0.1667, 0.6667, 0.2923], ["H", 0.3333, 0.0, 0.2923], ["H", 0.1667, 0.1667, 0.2923], ["H", 0.3333, 0.5, 0.2923], ["H", 0.5, 0.8333, 0.2923], ["H", 0.5, 0.3333, 0.2923], ["H", 0.6667, 0.6667, 0.2923], ["H", 0.8333, 0.0, 0.2923], ["H", 0.6667, 0.1667, 0.2923], ["H", 0.8333, 0.5, 0.2923], ["H", 0.0, 0.8333, 0.2923], ["H", 0.0, 0.3333, 0.2923], ["Si", 0.0015, 0.4995, 0.0001], ["Si", 0.1632, 0.8315, 0.0001], ["Si", 0.9951, 0.0004, 0.9988], ["Si", 0.1692, 0.3313, 0.9979], ["Si", 0.332, 0.6634, 0.9982], ["Si", 0.3313, 0.1623, 0.9987], ["Si", 0.5028, 0.4985, 0.9986], ["Si", 0.6629, 0.8327, 0.9987], ["Si", 0.4967, 0.9985, 0.9977], ["Si", 0.668, 0.3332, 0.0089], ["Si", 0.8317, 0.6723, 0.0009], ["Si", 0.8354, 0.1708, 0.9988], ["C", 0.1659, 0.6659, 0.0115], ["C", 0.3319, 0.9981, 0.0111], ["C", 0.1664, 0.1646, 0.0108], ["C", 0.3356, 0.4983, 0.0105], ["C", 0.4976, 0.8333, 0.0107], ["C", 0.4983, 0.3303, 0.0118], ["C", 0.6641, 0.6666, 0.0117], ["C", 0.8304, 0.0012, 0.011], ["C", 0.6655, 0.1645, 0.0114], ["C", 0.8345, 0.5029, 0.012], ["C", 0.9992, 0.8355, 0.0119], ["C", 0.002, 0.3341, 0.0113], ["Si", 0.1672, 0.6664, 0.0467], ["Si", 0.3324, 0.9988, 0.0465], ["Si", 0.1662, 0.1656, 0.0463], ["Si", 0.334, 0.5002, 0.0461], ["Si", 0.4989, 0.833, 0.0461], ["Si", 0.4982, 0.3325, 0.0478], ["Si", 0.6656, 0.6674, 0.0468], ["Si", 0.8332, 0.0004, 0.0463], ["Si", 0.6661, 0.1645, 0.0476], ["Si", 0.8347, 0.5016, 0.048], ["Si", 0.0, 0.8347, 0.0469], ["Si", 0.0014, 0.3334, 0.0465], ["C", 0.1667, 0.5, 0.0587], ["C", 0.3333, 0.8333, 0.0587], ["C", 0.1667, 1.0, 0.0587], ["C", 0.3333, 0.3333, 0.0587], ["C", 0.5, 0.6667, 0.0587], ["C", 0.5, 0.1667, 0.0587], ["C", 0.6667, 0.5, 0.0587], ["C", 0.8333, 0.8333, 0.0587], ["C", 0.6667, 1.0, 0.0587], ["C", 0.8333, 0.3333, 0.0587], ["C", 0.0, 0.6667, 0.0587], ["C", 0.0, 0.1667, 0.0587], ["Si", 0.1667, 0.5, 0.0942], ["Si", 0.3333, 0.8333, 0.0942], ["Si", 0.1667, 1.0, 0.0942], ["Si", 0.3333, 0.3333, 0.0942], ["Si", 0.5, 0.6667, 0.0942], ["Si", 0.5, 0.1667, 0.0942], ["Si", 0.6667, 0.5, 0.0942], ["Si", 0.8333, 0.8333, 0.0942], ["Si", 0.6667, 1.0, 0.0942], ["Si", 0.8333, 0.3333, 0.0942], ["Si", 0.0, 0.6667, 0.0942], ["Si", 0.0, 0.1667, 0.0942], ["C", 0.1667, 0.6667, 0.106], ["C", 0.3333, 0.0, 0.106], ["C", 0.1667, 0.1667, 0.106], ["C", 0.3333, 0.5, 0.106], ["C", 0.5, 0.8333, 0.106], ["C", 0.5, 0.3333, 0.106], ["C", 0.6667, 0.6667, 0.106], ["C", 0.8333, 0.0, 0.106], ["C", 0.6667, 0.1667, 0.106], ["C", 0.8333, 0.5, 0.106], ["C", 0.0, 0.8333, 0.106], ["C", 0.0, 0.3333, 0.106], ["Si", 0.1667, 0.6667, 0.1412], ["Si", 0.3333, 0.0, 0.1412], ["Si", 0.1667, 0.1667, 0.1412], ["Si", 0.3333, 0.5, 0.1412], ["Si", 0.5, 0.8333, 0.1412], ["Si", 0.5, 0.3333, 0.1412], ["Si", 0.6667, 0.6667, 0.1412], ["Si", 0.8333, 0.0, 0.1412], ["Si", 0.6667, 0.1667, 0.1412], ["Si", 0.8333, 0.5, 0.1412], ["Si", 0.0, 0.8333, 0.1412], ["Si", 0.0, 0.3333, 0.1412], ["C", 1.0, 0.5, 0.1529], ["C", 0.1667, 0.8333, 0.1529], ["C", 0.0, 0.0, 0.1529], ["C", 0.1667, 0.3333, 0.1529], ["C", 0.3333, 0.6667, 0.1529], ["C", 0.3333, 0.1667, 0.1529], ["C", 0.5, 0.5, 0.1529], ["C", 0.6667, 0.8333, 0.1529], ["C", 0.5, 1.0, 0.1529], ["C", 0.6667, 0.3333, 0.1529], ["C", 0.8333, 0.6667, 0.1529], ["C", 0.8333, 0.1667, 0.1529], ["Si", 1.0, 0.5, 0.1883], ["Si", 0.1667, 0.8333, 0.1883], ["Si", 0.0, 0.0, 0.1883], ["Si", 0.1667, 0.3333, 0.1883], ["Si", 0.3333, 0.6667, 0.1883], ["Si", 0.3333, 0.1667, 0.1883], ["Si", 0.5, 0.5, 0.1883], ["Si", 0.6667, 0.8333, 0.1883], ["Si", 0.5, 1.0, 0.1883], ["Si", 0.6667, 0.3333, 0.1883], ["Si", 0.8333, 0.6667, 0.1883], ["Si", 0.8333, 0.1667, 0.1883], ["C", 0.1667, 0.6667, 0.2001], ["C", 0.3333, 0.0, 0.2001], ["C", 0.1667, 0.1667, 0.2001], ["C", 0.3333, 0.5, 0.2001], ["C", 0.5, 0.8333, 0.2001], ["C", 0.5, 0.3333, 0.2001], ["C", 0.6667, 0.6667, 0.2001], ["C", 0.8333, 0.0, 0.2001], ["C", 0.6667, 0.1667, 0.2001], ["C", 0.8333, 0.5, 0.2001], ["C", 0.0, 0.8333, 0.2001], ["C", 0.0, 0.3333, 0.2001], ["H", 0.1667, 0.6667, 0.2201], ["H", 0.3333, 0.0, 0.2201], ["H", 0.1667, 0.1667, 0.2201], ["H", 0.3333, 0.5, 0.2201], ["H", 0.5, 0.8333, 0.2201], ["H", 0.5, 0.3333, 0.2201], ["H", 0.6667, 0.6667, 0.2201], ["H", 0.8333, 0.0, 0.2201], ["H", 0.6667, 0.1667, 0.2201], ["H", 0.8333, 0.5, 0.2201], ["H", 0.0, 0.8333, 0.2201], ["H", 0.0, 0.3333, 0.2201], ["Ca", 0.1559, 0.0098, 0.9468], ["Ca", 0.5883, 0.4122, 0.7796], ["O", 0.1983, 0.0126, 0.6552], ["O", 0.5367, 0.023, 0.6496], ["O", 0.0943, 0.744, 0.9202], ["O", 0.2957, 0.5679, 0.6008], ["O", 0.9001, 0.7086, 0.8532], ["O", 0.9901, 0.2661, 0.6023], ["Sc", 0.9611, 0.6399, 0.9486], ["O", 0.4482, 0.1461, 0.699], ["Ca", 0.0095, 0.9528, 0.8311], ["Ca", 0.3281, 0.8206, 0.9457], ["O", 0.8997, 0.0412, 0.8568], ["Ca", 0.3767, 0.6225, 0.8318], ["O", 0.0937, 0.455, 0.7001], ["O", 0.7643, 0.4693, 0.6974], ["Ca", 0.8473, 0.6722, 0.7262], ["O", 0.3227, 0.6595, 0.9682], ["O", 0.6688, 0.3381, 0.5453], ["O", 0.4833, 0.4955, 0.5428], ["Ca", 0.6508, 0.248, 0.6731], ["Ca", 0.0718, 0.7756, 0.622], ["O", 0.7759, 0.5103, 0.9281], ["O", 0.6647, 0.278, 0.7515], ["Sc", 0.092, 0.4728, 0.62], ["O", 0.9743, 0.9027, 0.5969], ["O", 0.4533, 0.8213, 0.8088], ["Ca", 0.2208, 0.3777, 0.7317], ["O", 0.42, 0.4579, 0.7006], ["O", 0.6609, 0.8261, 0.9686], ["O", 0.2017, 0.3429, 0.6496], ["Ca", 0.5362, 0.6821, 0.7249], ["O", 0.3179, 0.2291, 0.6], ["O", 0.6693, 0.0374, 0.8726], ["O", 0.317, 0.8869, 0.7587], ["O", 0.988, 0.5012, 0.9695], ["Sc", 0.8377, 0.8211, 0.5659], ["Ca", 0.8434, 0.9998, 0.7256], ["O", 0.9865, 0.5952, 0.7467], ["O", 0.9199, 0.1949, 0.9115], ["Ca", 0.7471, 0.7888, 0.6215], ["Ca", 0.4825, 0.3317, 0.5664], ["O", 0.4829, 0.9882, 0.5437], ["O", 0.7908, 0.8449, 0.8042], ["O", 0.662, 0.5982, 0.7519], ["O", 0.6761, 0.8375, 0.5446], ["Ca", 0.9058, 0.7356, 0.7804], ["O", 0.3469, 0.1669, 0.9681], ["O", 0.5344, 0.6798, 0.6485], ["Ca", 0.0884, 0.1369, 0.62], ["O", 0.8855, 0.3457, 0.6478], ["Sc", 0.8725, 0.2084, 0.8772], ["O", 0.9263, 0.4158, 0.8664], ["Ca", 0.6476, 0.5686, 0.6717], ["O", 0.7818, 0.1354, 0.6987], ["Ca", 0.3309, 0.2486, 0.6752], ["Ca", 0.2113, 0.7084, 0.5704], ["O", 0.3287, 0.649, 0.5431], ["Ca", 0.0546, 0.3316, 0.563], ["Ca", 0.6423, 0.9076, 0.6752], ["Ca", 0.9116, 0.0521, 0.7781], ["O", 0.5243, 0.4786, 0.9689], ["O", 0.1121, 0.1318, 0.7989], ["Ca", 0.5623, 0.7277, 0.7797], ["O", 0.1526, 0.5674, 0.805], ["O", 0.4144, 0.7894, 0.6993], ["O", 0.8546, 0.1783, 0.5433], ["Ca", 0.846, 0.5178, 0.5685], ["Ca", 0.7741, 0.1256, 0.6248], ["O", 0.5155, 0.3402, 0.6498], ["Ca", 0.4045, 0.4477, 0.6241], ["Ca", 0.5812, 0.3164, 0.9541], ["O", 0.3405, 0.5861, 0.7519], ["O", 0.5907, 0.7436, 0.8531], ["Ca", 0.3911, 0.1076, 0.6258], ["O", 0.3463, 0.2827, 0.7565], ["O", 0.1584, 0.8315, 0.5436], ["Ca", 0.5403, 0.0341, 0.7401], ["Ca", 0.0191, 0.346, 0.9451], ["O", 0.8419, 0.6771, 0.5429], ["O", 0.764, 0.8024, 0.6986], ["Ca", 0.3479, 0.9366, 0.6782], ["Ca", 0.9835, 0.2553, 0.6727], ["Ca", 0.2237, 0.6858, 0.733], ["O", 0.0119, 0.4992, 0.5443], ["O", 0.6564, 0.9097, 0.7496], ["Ca", 0.8716, 0.3539, 0.7246], ["O", 0.3224, 0.1703, 0.5426], ["O", 0.9853, 0.9974, 0.9682], ["Ca", 0.6624, 0.9516, 0.8324], ["O", 0.8309, 0.1848, 0.9687], ["O", 0.9762, 0.9238, 0.7498], ["Ca", 0.2059, 0.0381, 0.7693], ["O", 0.1528, 0.8282, 0.9692], ["Sc", 0.2637, 0.7804, 0.7924], ["O", 0.6841, 0.6421, 0.5874], ["O", 0.8753, 0.0232, 0.6486], ["Ca", 0.2485, 0.368, 0.787], ["O", 0.0182, 0.573, 0.5983], ["O", 0.4986, 0.0105, 0.9674], ["O", 0.9969, 0.9939, 0.5443], ["Ca", 0.9123, 0.5981, 0.8913], ["Ca", 0.6641, 0.6605, 0.9435], ["Ca", 0.5287, 0.3424, 0.7259], ["Ca", 0.9389, 0.4383, 0.7777], ["Ca", 0.6638, 0.0249, 0.5649], ["O", 0.804, 0.5184, 0.8017], ["Ca", 0.4186, 0.7979, 0.6228], ["Sc", 0.7306, 0.888, 0.8795], ["O", 0.471, 0.5198, 0.8063], ["Ca", 0.1905, 0.0057, 0.5706], ["Ca", 0.9718, 0.5697, 0.8333], ["Ca", 0.9615, 0.9033, 0.6703], ["Ca", 0.8034, 0.0078, 0.9431], ["Ca", 0.4937, 0.6575, 0.5698], ["O", 0.7358, 0.8297, 0.9131], ["O", 0.1235, 0.8433, 0.802], ["O", 0.8787, 0.7001, 0.6513], ["O", 0.1789, 0.6498, 0.647], ["Ca", 0.6972, 0.6388, 0.8311], ["O", 0.8351, 0.6768, 0.9706], ["O", 0.1666, 0.323, 0.9681], ["O", 0.9959, 0.2747, 0.7551], ["Ca", 0.3054, 0.5695, 0.675], ["O", 0.6413, 0.9112, 0.6013], ["O", 0.2895, 0.9003, 0.6017], ["Ca", 0.9616, 0.5499, 0.6693]]}, "definitions": "The barrier for holes is the channel's valence edge less the insulator's, and that for electrons is the insulator's conduction edge less the channel's. By our own rule, the glass's valence edge passes over one filled level for every 20 anions, which in oxides usually puts it 0.2 to 0.7 eV under the highest, and with nitrogen can put it further. Its conduction edge passes over up to as many empty levels that are spread over fewer than ten atoms.", "run_times": ["r²SCAN and HSE06 on the channel's crystal (8 atoms): 8 s on 16 vCPUs (Intel Xeon).", "melt, quench and vibrations of the glass with PET-MAD, 6 runs (115 atoms): 2,684 to 2,909 s each on 4 vCPUs (AMD EPYC).", "r²SCAN relaxation of the glass in the DFT code, 6 runs (115 atoms): 146 to 559 s each on 16 vCPUs (AMD EPYC, Intel Xeon).", "levels of the glass in the DFT code, once with HSE06 and twice with dielectric-dependent PBE0, 6 runs (115 atoms): 338 to 557 s each on 16 vCPUs (AMD EPYC, Intel Xeon).", "melt and quench of the insulator on the channel with PET-MAD, 10 runs (295 atoms): 693 to 1,524 s each on 16 vCPUs (AMD EPYC, Intel Xeon).", "r²SCAN relaxation of the stack in the DFT code, 10 runs (391 atoms): 559 to 1,238 s each on 16 vCPUs (AMD EPYC, Intel Xeon)."]}